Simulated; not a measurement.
{"formula": "AgSnNb2S4", "space_group": "P-3m1", "property": "orbital make-up of the electronic states", "method": {"name": "r²SCAN, with Löwdin's projections of the states", "program": "our DFT code", "known_error": "In our tests on 61 crystals, our DFT code and VASP agreed within 0.05 eV on a centre and 1 point on a share nine times in ten, but another choice of orbitals often changes a share by 10 to 60% of itself, and typically moves a centre by 0.1 eV, or by 0.3 for an early metal's d and 0.7 for a metal's p."}, "notes": ["Our DFT code projects the states on free atoms' orbitals, made orthogonal by Löwdin's method, and our own script averages over energy, so counts and shares are approximate.", "A shell's centre is the mean energy of the middle 80% of its filled states, over all its element's atoms, and its marks are the means around their 10% and 90% points. Its count includes its share of the bonds, so a formally empty shell has one too.", "Energies are from the Fermi level, and states are counted down to −12 eV, or −17 for Sn 5s, Sn 5p, Nb 4d and S 3p. A shell may have gaps between its marks, so its centre is a mean and needn't be a level. Weight in a distant band can pull a mark far out, and the centre too.", "Densities of states are of both spins, and are converged to about 5%, except beside narrow peaks and in dips. Those at the Fermi level are averaged over about 0.1 eV, so beside a steep edge they take in its tail.", "The rest of the states lies in shells that aren't named, such as most elements' outer s, or in no orbital, as between the atoms. Most metals' empty p shells aren't projected on, so their neighbours' counts and shares take in part of that weight.", "These states are calculated without spin–orbit coupling, which would split Sn 5p."], "structure": {"cell": {"a": 3.349, "c": 16.588}, "sites": [["Ag", "1a", 0, 0, 0], ["Sn", "1b", 0, 0, 0.5], ["Nb", "2d", "1/3", "2/3", 0.2371], ["S", "2c", 0, 0, 0.144], ["S", "2c", 0, 0, 0.3304]], "relaxed_in": "r²SCAN", "starting_structure": "a calculated one from the Open Quantum Materials Database"}, "values": {"filled_shells": {"Ag 4d": {"electrons_per_atom": 9.8, "centre_eV": -4.79, "lower_mark_eV": -6.0, "upper_mark_eV": -3.5}, "Sn 5s": {"electrons_per_atom": 1.7, "centre_eV": -6.58, "lower_mark_eV": -9.4, "upper_mark_eV": -1.6}, "Sn 5p": {"electrons_per_atom": 2.1, "centre_eV": -3.55, "lower_mark_eV": null, "upper_mark_eV": -0.7}, "Nb 4d": {"electrons_per_atom": 4.2, "centre_eV": -3.13, "lower_mark_eV": null, "upper_mark_eV": -0.5}, "S 3p": {"electrons_per_atom": 4.5, "centre_eV": -4.07, "lower_mark_eV": -6.3, "upper_mark_eV": -2.2}}, "states_at_the_fermi_level_per_eV_per_atom": 0.22, "mean_states_per_eV_per_atom_in_ranges_from_the_fermi_level": {"−1.5 to 0 eV": 0.37, "−0.3 to 0 eV": 0.26, "0 to 0.3 eV": 0.14, "0 to 1.5 eV": 0.21}, "shares_at_the_fermi_level_percent": {"Nb 4d": 59, "S 3p": 15, "Sn 5p": 15, "Sn 5s": 5, "the rest": 5}, "states_at_the_fermi_level_per_eV_per_atom_of_its_element": {"Ag 4d": 0.005, "Sn 5s": 0.09, "Sn 5p": 0.27, "Nb 4d": 0.52, "S 3p": 0.068}}, "ground_state": {"method": "r²SCAN", "program": "our DFT code", "energy_above_hull_meV_per_atom": 21, "magnetic_order": "none"}, "notes_on_the_results": {"notes": ["Part of Sn 5p lies far down, among the s bands, which pull its lower mark down to −9.2 eV, so that isn't given as a value.", "Part of Nb 4d lies far down, among the s bands, which pull its lower mark down to −9.3 eV, so that isn't given as a value.", "Within 1.5 eV of the Fermi level the density of states, per eV and atom and averaged over about 0.1 eV, is highest (0.77) at −0.75 eV. It stays above half of that from −0.97 to −0.33 eV. Within 1.5 eV of the Fermi level it is lowest (0.091) at −1.45 eV."]}, "run_times": {"this_property": ["Our DFT code, r²SCAN single point with density of states (8 atoms, 432 k-points, 2,116-point k-mesh for the density of states): 9 s on 16 vCPUs (AMD EPYC)."]}}